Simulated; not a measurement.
{"formula": "Ti4Ru5Ge", "space_group": "P4/mmm", "property": "optical response and colour of a metal", "method": {"name": "r²SCAN", "program": "dft", "known_error": "In our tests on 21 metals, its reflectance near 633 nm missed the measured one by 4 percentage points in the median, but by 19 to 28 in copper, TiN and AuAl₂, and in an earlier test by 38 in VN."}, "notes": ["The spectrum is that of independent particles, without local fields or spin–orbit coupling. The free electrons' damping isn't calculated, but taken as 0.1 eV. The transitions between bands are smeared by 0.1 eV, and their lifetimes, which would smooth peaks and dips, are left out.", "A reflectance is a flat surface's at normal incidence, and the colour is that of its mirror reflection in daylight. They and ε are means over polarisations. The film is free-standing and has that mean ε, and the sunlight is AM1.5G. The sphere is far smaller than the wavelength, and a value for a range is a mean over photon energy.", "The lowest plasmon is taken as the first energy at which ε₁ rises through zero with an ε₂ under 2, or under 5 if that zero is sharp. The strongest peak of energy loss can lie far higher. Over 8 eV ε₁ often grazes zero, so the plasmon can be many eV wide, and another zero could have counted. Its energy hasn't been tested against measurement."], "structure": {"cell": {"a": 3.062, "c": 15.163}, "sites": [["Ti", "2g", 0, 0, 0.1009], ["Ti", "2g", 0, 0, 0.3033], ["Ru", "1c", 0.5, 0.5, 0], ["Ru", "2h", 0.5, 0.5, 0.2024], ["Ru", "2h", 0.5, 0.5, 0.404], ["Ge", "1b", 0, 0, 0.5]], "relaxed_in": "r²SCAN", "starting_structure": "a calculated one from the Alexandria database"}, "values": {"unscreened_plasma_energy_of_free_electrons_eV": 3.42, "least_unscreened_plasma_energy_over_polarisations_eV": 0.97, "polarisation_of_plasmon_and_onset": "across c", "lowest_plasmon_eV": 11.41, "interband_onset_eV": null, "reflectance_percent": {"450 nm": 61, "550 nm": 57, "633 nm": 58, "650 nm": 57}, "permittivity_at_633_nm": {"ε1": 24, "ε2": 34}, "interband_ε2": {"0.5 eV": 20, "0.75 eV": 18, "1 eV": 17, "1.25 eV": 18, "1.5 eV": 24, "2 eV": 34, "3 eV": 33, "5 eV": 14}, "colour_CIELAB": {"L*": 81, "a*": 1, "b*": -3, "C*": 3}, "sunlight_absorbed_by_an_opaque_piece_percent": 44, "daylight_through_a_10_nm_film_percent": 11, "width_of_hyperbolic_range_eV": 0.22, "absorption_of_a_small_sphere_in_water_um2_per_um3": {"400 to 700 nm": 6.2, "700 to 1350 nm": 2.2}, "mean_interband_ε2_from_800_to_2500_nm": 20}, "ground_state": {"method": "r²SCAN", "program": "dft", "energy_above_hull_meV_per_atom": 67, "magnetic_order": "none"}, "notes_on_the_results": {"notes": ["The free electrons' plasma energy is 3.42 eV (4.1 across c and 1.0 along c). The plasmon is given for light polarised across c, where the crystal conducts best. That polarisation's ε₁ first rises through zero at 0.72 eV, but with an ε₂ of 17 that is too damped to count as a plasmon. The lowest zero that is sharp, or has little loss, is the plasmon at 11.41 eV.", "Up to 8 eV, the mean ε₂ of the transitions between bands has local peaks of 24 at 0.6 eV and 38 at 2.6 eV. For light polarised across c, the ε₂ of the transitions between bands is already over 1 at 0.3 eV, the lowest energy that is looked at, so no onset is given. A clear window, in which it stays under 1 just above the plasmon, is looked for only where the plasmon lies under 5 eV.", "Between 0.5 and 5 eV, a small sphere of it in water absorbs with its most prominent peak at 0.76 eV, where its cross-section for each volume is 3.5 μm² per μm³ and ε is 2.9 + 15i for the polarisation that absorbs most. By 5 eV that cross-section has risen further, to 33. The sphere's plasmon needs ε₁ near −3.5 and a small ε₂.", "From 0.3 eV, the lowest energy that is looked at, to 0.52 eV the crystal is hyperbolic: ε₁ is negative for one polarisation and positive for another, and in both larger in size than ε₂. The loss matters least at 0.33 eV, where ε is −111 + 52i across c and 63 + 13i along c. Its upper end is set by the negative ε₁, and just beyond it ε is −21 + 22i across c."]}, "run_times": {"this_property": ["r²SCAN single point with independent-particle optics (10 atoms, 392 k-points, 162 bands, k·p interpolation between the k-points): 1.9 min on 4 vCPUs (AMD EPYC)."]}}